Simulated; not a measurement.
{"material": "amorphous SiO₂/largely crystalline HfO₂ with an oxide layer of 75% Al and 25% Sr", "family": "dipole layers between amorphous silica and largely crystalline hafnia", "design": {"dopant": "Al", "codopant": "Sr", "share": 25}, "added_cations_1e14_per_cm2": {"Al": 5.44, "Sr": 1.81}, "method": "Learned potentials made this structure. NEP89 quenched the two films, and PET-MAD relaxed them, and then, with every mass set to 25 u, melted the middle of the stack at 5000 K, held it at 3200 K for 4.5 ps, cooled it to 1400 K in 9 ps and then to 100 K, and relaxed it. r²SCAN at 500 eV (PAW, Γ point, dipole correction) then relaxed it for up to 12 steps, towards 0.12 eV/Å. Atoms tagged 0 stayed where the potentials put them, and those tagged 2 moved as one body. The undoped stacks' and crystalline oxides' values were calculated beforehand in the DFT code, with the same PAW files. A threshold shift is the vacuum step of a blank, which is the same stack with a layer of HfO₂, less this stack's.", "check_against_measurements": "This method missed its check: for six elements, differences between mean shifts were 0.32 V off, where 0.25 was allowed and predicting no change gives 0.44. That supports a large change's direction, and not its size. The other quantities are unchecked. Measured with Al alone, in other stacks: +40 mV for each 10¹⁴/cm² (Suarez-Segovia et al., IEEE Electron Device Letters), and +0.12 V for 0.56 nm of its oxide (Zheng et al., IEEE Transactions on Electron Devices, 2022). Measured with Sr alone, in other stacks: the most negative of five caps of unknown dose (Kirsch et al., Applied Physics Letters, 2008), whose shifts were 0.25 to 0.6 V in size (Sivasubramani et al., VLSI Symposium 2007).", "limits": "There is no silicon channel, gate metal or fixed charge, and the layer was put at the interface by hand. The potentials have no explicit long-range electrostatics. PET-MAD's energies favour large dipoles more than r²SCAN's do, so it probably exaggerates differences between layers. The slab's free faces can set its gap. The melt's height is fixed by an assumed volume for each oxide, which the added thickness mostly repeats.", "note": "This is one small glass. Its step scatters from glass to glass by 0.6 to 1.2 V, depending on the layer, so only the mean of many is a prediction. A state's shares are as the DFT code divides it among the atoms, and another division would give other shares.", "zero_of_the_shifts": "The blank only adds HfO₂ to HfO₂, which should shift nothing, yet its vacuum step lies 0.26 ± 0.05 V from that of the stack with no layer, for an unknown cause. So the zero of these shifts is unsure by about that much, and those from the blank were mostly more negative than the measured ones. This layer's mean shift is negative from the blank and positive from the stack with no layer, so the calculation doesn't show which way it moves a threshold.", "threshold_shift_of_all_cells_V": {"mean": -0.218, "standard_error": 0.081, "cells": 128, "mean_from_the_stack_with_no_layer": 0.046}, "r2SCAN": {"vacuum_step_hafnia_less_silica_eV": 0.357, "slab_gap_eV": 3.395, "highest_filled_state_shares": {"Si": 0.0, "O": 0.95, "Hf": 0.04, "Al": 0.0, "Sr": 0.0}, "lowest_empty_state_shares": {"Si": 0.37, "O": 0.6, "Hf": 0.0, "Al": 0.0, "Sr": 0.02}, "threshold_shift_V": -1.865, "largest_force_left_eV_per_angstrom": 0.11, "dopants": {"Al": {"effective_coordination_number": 4.13, "oxygen_bond_angstrom": 1.788, "share_of_its_oxygens_on_Si": 0.6, "share_of_its_oxygens_on_Hf": 0.5}, "Sr": {"effective_coordination_number": 5.23, "oxygen_bond_angstrom": 2.454, "share_of_its_oxygens_on_Si": 0.5, "share_of_its_oxygens_on_Hf": 0.67}}, "Si_O_Si_bridges": 40, "oxygens_on_one_Si": 15, "O_O_bonds": 0}, "structure_from_the_learned_potentials": {"cell_angstrom": [10.5, 10.5, 29.0], "elements": "Si O O O O O O Si O Si O O Si O Si Si O O O O O O O Si O Si Si Si O Si O O Si O Si O O O Si Si O O O O O O Si Si O O O O O O Si Si O O O O O Si Si O O O O Si O Si O Si O Hf Hf O Hf Hf Hf O O Hf Hf O O Hf Hf O Hf O O O O O O O Hf O Hf Hf O O O Hf O O O O O O Hf O O Hf O O O Hf O O O Hf O O O Hf O Hf O O O O O O O Hf Hf O Hf Hf O O O O O Al Al Sr Al O Al Sr O Al O O O O O Al O O O", "tags": "0001010101010001011001101010100111000001011010011110001100101100101111101222212122212212112121222111122122112211111112222221122111212121122121111111111111111111111", "positions_angstrom": [[4.192, 7.309, 6.496], [10.113, 2.678, 7.172], [5.676, 0.878, 5.374], [7.094, 4.291, 13.469], [7.445, 2.252, 6.88], [5.457, 3.822, 11.541], [2.158, 2.069, 6.651], [5.62, 8.018, 12.297], [2.629, 6.923, 6.269], [0.784, 3.513, 11.832], [1.363, 6.406, 8.597], [0.986, 4.89, 10.902], [7.486, 5.762, 8.831], [6.693, 7.176, 8.718], [5.198, 10.013, 6.193], [9.198, 0.3, 9.821], [8.448, 8.192, 6.63], [7.387, 5.266, 10.358], [6.728, 8.729, 13.254], [10.499, 6.681, 6.229], [5.989, 3.708, 5.506], [5.3, 2.419, 13.838], [0.511, 10.364, 15.6], [3.377, 1.341, 7.447], [8.826, 9.799, 14.406], [1.363, 6.176, 6.969], [1.18, 4.014, 14.959], [5.959, 2.256, 6.257], [7.35, 2.022, 12.179], [1.162, 3.162, 7.333], [6.44, 9.789, 7.215], [7.389, 8.335, 15.92], [1.541, 6.182, 10.17], [9.102, 0.386, 11.426], [8.837, 1.728, 7.477], [5.156, 6.067, 6.137], [8.263, 9.516, 9.033], [6.666, 4.734, 7.877], [5.213, 7.354, 9.334], [3.73, 8.458, 14.67], [4.788, 8.552, 5.59], [4.227, 8.371, 13.07], [2.688, 7.273, 14.888], [4.737, 2.256, 7.357], [5.306, 8.383, 10.671], [1.644, 3.34, 8.888], [6.424, 5.077, 6.283], [8.923, 1.759, 12.396], [9.436, 1.753, 13.92], [5.187, 5.576, 15.486], [3.108, 6.668, 17.5], [8.926, 6.031, 8.147], [8.643, 1.626, 9.085], [3.774, 10.405, 6.863], [6.284, 3.09, 12.782], [7.286, 9.421, 14.692], [4.245, 7.67, 8.094], [7.83, 5.786, 5.782], [0.386, 0.629, 9.567], [1.404, 4.589, 6.646], [0.612, 9.163, 13.186], [10.325, 9.157, 14.538], [8.938, 6.659, 6.637], [8.978, 0.225, 6.865], [1.18, 3.825, 13.328], [2.813, 1.052, 8.944], [2.15, 7.375, 10.904], [1.561, 1.817, 9.66], [1.741, 2.289, 11.205], [5.909, 5.296, 11.112], [4.83, 5.896, 9.998], [8.029, 9.513, 7.423], [4.174, 9.49, 19.906], [9.532, 1.432, 23.199], [4.284, 9.265, 22.098], [0.785, 7.826, 23.622], [6.033, 1.43, 23.199], [0.699, 3.031, 18.296], [9.532, 6.681, 23.198], [2.879, 9.713, 17.615], [2.534, 8.148, 21.805], [7.782, 9.268, 22.101], [2.533, 6.678, 23.195], [4.298, 4.256, 19.953], [0.78, 5.385, 23.565], [0.783, 4.014, 22.096], [9.557, 5.671, 19.443], [7.778, 5.388, 23.571], [2.474, 0.279, 19.508], [0.853, 9.56, 19.911], [7.784, 2.58, 23.625], [6.062, 9.463, 18.117], [6.033, 2.9, 21.81], [6.446, 0.194, 15.117], [7.784, 7.829, 23.626], [4.282, 7.826, 23.624], [7.781, 4.018, 22.099], [2.494, 4.094, 18.084], [7.818, 8.286, 18.243], [6.066, 0.413, 19.5], [7.779, 9.526, 19.993], [2.533, 2.898, 21.804], [4.281, 2.577, 23.624], [4.392, 8.243, 18.192], [7.778, 0.138, 23.574], [9.521, 0.179, 21.614], [5.928, 4.23, 18.021], [4.846, 8.178, 15.834], [0.785, 2.576, 23.623], [2.528, 0.174, 21.613], [2.589, 5.631, 19.424], [7.814, 6.833, 19.708], [6.091, 6.958, 17.812], [4.28, 2.901, 18.252], [0.591, 1.576, 19.646], [3.19, 9.978, 14.724], [9.49, 1.806, 17.23], [0.783, 9.264, 22.097], [9.532, 8.152, 21.81], [6.028, 0.177, 21.614], [0.78, 0.135, 23.566], [4.283, 4.015, 22.097], [2.529, 5.424, 21.612], [2.3, 1.633, 17.937], [10.199, 7.733, 15.309], [6.033, 6.678, 23.198], [6.027, 5.427, 21.612], [6.061, 5.608, 19.501], [2.609, 4.532, 15.388], [0.864, 6.657, 19.359], [4.283, 0.135, 23.569], [9.492, 4.172, 18.067], [6.034, 8.151, 21.81], [7.924, 1.542, 19.51], [9.52, 5.428, 21.613], [7.696, 2.992, 18.056], [9.53, 0.272, 19.482], [9.532, 2.902, 21.81], [2.533, 1.429, 23.196], [2.543, 0.747, 16.119], [4.282, 5.384, 23.568], [9.349, 9.534, 17.952], [7.713, 4.258, 19.893], [0.751, 4.229, 19.969], [4.213, 1.515, 19.696], [10.009, 1.413, 15.554], [6.666, 4.517, 15.124], [0.86, 8.198, 17.493], [3.427, 5.965, 15.836], [9.265, 6.789, 17.629], [5.777, 1.759, 15.403], [2.319, 9.525, 11.849], [6.022, 1.725, 17.979], [6.249, 6.949, 16.022], [6.984, 2.996, 15.975], [7.69, 5.833, 15.668], [5.941, 6.432, 12.275], [10.444, 4.899, 15.476], [4.319, 6.836, 19.693], [9.394, 6.253, 15.905], [4.18, 1.885, 16.231], [1.065, 2.448, 15.639], [9.788, 2.957, 11.637]]}, "structure_after_r2SCAN": {"cell_angstrom": [10.5, 10.5, 29.0], "elements": "Si O O O O O O Si O Si O O Si O Si Si O O O O O O O Si O Si Si Si O Si O O Si O Si O O O Si Si O O O O O O Si Si O O O O O O Si Si O O O O O Si Si O O O O Si O Si O Si O Hf Hf O Hf Hf Hf O O Hf Hf O O Hf Hf O Hf O O O O O O O Hf O Hf Hf O O O Hf O O O O O O Hf O O Hf O O O Hf O O O Hf O O O Hf O Hf O O O O O O O Hf Hf O Hf Hf O O O O O Al Al Sr Al O Al Sr O Al O O O O O Al O O O", "tags": "0001010101010001011001101010100111000001011010011110001100101100101111101222212122212212112121222111122122112211111112222221122111212121122121111111111111111111111", "positions_angstrom": [[4.192, 7.309, 6.496], [10.113, 2.678, 7.172], [5.676, 0.878, 5.374], [6.791, 4.097, 13.219], [7.445, 2.252, 6.88], [5.264, 3.735, 11.273], [2.158, 2.069, 6.651], [5.512, 7.956, 12.201], [2.629, 6.923, 6.269], [0.553, 3.473, 11.707], [1.363, 6.406, 8.597], [0.829, 4.872, 10.839], [7.486, 5.762, 8.831], [6.693, 7.176, 8.718], [5.198, 10.013, 6.193], [9.194, 0.275, 9.775], [8.448, 8.192, 6.63], [7.343, 5.233, 10.345], [6.632, 8.688, 13.106], [10.499, 6.681, 6.229], [5.989, 3.708, 5.506], [5.002, 2.147, 13.464], [0.244, 10.21, 15.38], [3.377, 1.341, 7.447], [8.534, 9.879, 14.502], [1.363, 6.176, 6.969], [0.838, 3.842, 14.842], [5.959, 2.256, 6.257], [7.132, 1.899, 11.864], [1.162, 3.162, 7.333], [6.44, 9.789, 7.215], [7.048, 8.17, 15.719], [1.422, 6.185, 10.181], [9.044, 0.342, 11.36], [8.837, 1.728, 7.477], [5.156, 6.067, 6.137], [8.263, 9.516, 9.033], [6.666, 4.734, 7.877], [5.213, 7.354, 9.334], [3.434, 8.272, 14.426], [4.788, 8.552, 5.59], [4.091, 8.284, 12.902], [2.416, 7.051, 14.512], [4.737, 2.256, 7.357], [5.292, 8.391, 10.608], [1.644, 3.34, 8.888], [6.424, 5.077, 6.283], [8.703, 1.744, 12.198], [9.134, 1.748, 13.727], [4.852, 5.42, 15.172], [2.701, 6.466, 17.189], [8.926, 6.031, 8.147], [8.643, 1.626, 9.085], [3.774, 10.405, 6.863], [6.012, 2.898, 12.491], [6.992, 9.344, 14.595], [4.245, 7.67, 8.094], [7.83, 5.786, 5.782], [0.372, 0.584, 9.495], [1.404, 4.589, 6.646], [0.127, 9.073, 12.945], [9.978, 9.046, 14.367], [8.938, 6.659, 6.637], [8.978, 0.225, 6.865], [0.85, 3.697, 13.222], [2.813, 1.052, 8.944], [1.98, 7.38, 10.944], [1.532, 1.794, 9.628], [1.574, 2.257, 11.172], [5.831, 5.224, 11.048], [4.802, 5.891, 9.926], [8.029, 9.513, 7.423], [3.742, 9.217, 19.607], [9.117, 1.144, 22.886], [3.87, 8.978, 21.785], [0.371, 7.538, 23.309], [5.618, 1.142, 22.886], [0.29, 2.782, 17.98], [9.117, 6.394, 22.884], [2.508, 9.488, 17.309], [2.119, 7.861, 21.492], [7.367, 8.98, 21.788], [2.119, 6.39, 22.882], [3.886, 3.987, 19.644], [0.365, 5.098, 23.251], [0.368, 3.727, 21.783], [9.155, 5.397, 19.154], [7.363, 5.1, 23.258], [2.076, 0.029, 19.227], [0.451, 9.301, 19.583], [7.37, 2.292, 23.312], [5.664, 9.22, 17.853], [5.619, 2.613, 21.496], [6.034, 0.034, 14.958], [7.37, 7.542, 23.312], [3.868, 7.539, 23.31], [7.367, 3.73, 21.786], [2.077, 3.858, 17.798], [7.425, 8.044, 18.004], [5.663, 0.18, 19.204], [7.388, 9.267, 19.695], [2.119, 2.61, 21.491], [3.866, 2.289, 23.31], [4.003, 8.003, 17.919], [7.364, -0.149, 23.26], [9.106, -0.109, 21.301], [5.507, 4.0, 17.708], [4.498, 8.007, 15.619], [0.371, 2.289, 23.31], [2.114, -0.114, 21.3], [2.186, 5.372, 19.138], [7.41, 6.554, 19.438], [5.714, 6.721, 17.529], [3.869, 2.665, 17.979], [0.185, 1.316, 19.316], [2.796, 9.762, 14.421], [9.037, 1.526, 16.985], [0.369, 8.977, 21.784], [9.117, 7.865, 21.497], [5.614, -0.11, 21.3], [0.365, -0.152, 23.253], [3.868, 3.728, 21.783], [2.115, 5.136, 21.299], [1.95, 1.408, 17.679], [9.811, 7.604, 15.066], [5.619, 6.391, 22.885], [5.612, 5.139, 21.298], [5.657, 5.354, 19.202], [2.304, 4.304, 15.199], [0.463, 6.392, 19.096], [3.869, -0.152, 23.256], [9.074, 3.922, 17.753], [5.62, 7.864, 21.497], [7.492, 1.282, 19.222], [9.106, 5.14, 21.299], [7.285, 2.742, 17.784], [9.121, 0.033, 19.179], [9.118, 2.615, 21.497], [2.119, 1.141, 22.883], [2.181, 0.521, 15.887], [3.868, 5.097, 23.255], [8.95, 9.292, 17.653], [7.296, 3.976, 19.575], [0.324, 3.96, 19.656], [3.828, 1.254, 19.412], [9.572, 1.161, 15.327], [6.326, 4.369, 14.861], [0.474, 7.971, 17.308], [3.088, 5.773, 15.549], [8.892, 6.571, 17.377], [5.374, 1.613, 15.122], [2.045, 9.542, 11.914], [5.601, 1.486, 17.658], [5.901, 6.779, 15.756], [6.589, 2.827, 15.669], [7.348, 5.692, 15.36], [5.821, 6.366, 12.212], [10.153, 4.805, 15.319], [3.919, 6.566, 19.394], [9.036, 6.104, 15.662], [3.769, 1.724, 15.887], [0.63, 2.302, 15.521], [9.564, 2.941, 11.428]]}, "run_times": ["melt and quench of 2 cells with the learned potential PET-MAD, 64 runs (163 atoms): 3,071 to 5,896 s each on 4 vCPUs (AMD EPYC, Intel Xeon).", "r²SCAN relaxation, 128 runs (163 atoms): 116 to 960 s each on 16 vCPUs (AMD EPYC, Intel Xeon).", "HSE06 single point, 4 runs (163 atoms): 497 to 855 s each on 16 vCPUs (AMD EPYC, Intel Xeon)."]}